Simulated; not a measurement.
{"formula": "TlCrTiCl6", "space_group": "C2/c", "property": "Bader charges", "method": {"name": "r²SCAN+U+rVV10 (U = 1 eV on Cr and 1.4 eV on Ti), with Bader's analysis of the density", "program": "our DFT code", "known_error": "In our tests on over 100 crystals, our DFT code's and VASP's mean charges of an element differed by 0.01 e in the median, and by about 0.3 e at most, in perchlorates, where our DFT code's match a calculation with all the electrons."}, "notes": ["A Bader charge is not an oxidation state: in a salt it's usually smaller, and in an alloy it also counts how the atoms share the space.", "Our own script averages the atoms' charges, and gives any maximum of the density on a bond between two like atoms of a non-metal or metalloid to those atoms.", "The values leave out spin–orbit coupling.", "The remaining notes are on the crystal's structure and ground state.", "In our tests on five chlorides and bromides, the gap in r²SCAN with a U was up to 1.5 eV too narrow.", "r²SCAN+U+rVV10 can choose the wrong magnetic order, or give one to a crystal that really has none.", "With a U, an order of the d orbitals can distort a crystal far more than it really does."], "caution": "The crystal's structure or ground state is in some doubt; see the notes after the results.", "values": {"mean_charges_e": {"Tl": 0.8, "Cr": 1.4, "Ti": 1.92, "Cl": -0.69}, "mean_basin_volumes_Å3": {"Tl": 32.6, "Cr": 11.6, "Ti": 9.6, "Cl": 30.8}}, "structure": {"cell": {"a": 6.637, "b": 10.809, "c": 13.805, "beta": 92.69}, "sites": [["Tl", "4a", 0, 0, 0], ["Cr", "4e", 0, 0.3233, 0.25], ["Ti", "4e", 0, 0.6622, 0.25], ["Cl", "8f", 0.1238, 0.4865, 0.3534], ["Cl", "8f", 0.1686, 0.2036, 0.862], ["Cl", "8f", 0.1881, 0.1686, 0.3427]], "relaxed_in": "r²SCAN+U+rVV10 (U = 1 eV on Cr and 1.4 eV on Ti)", "starting_structure": "a calculated one from the Alexandria database"}, "ground_state": {"method": "r²SCAN+U+rVV10", "program": "our DFT code", "energy_above_hull_meV_per_atom": 28, "magnetic_order": "ferromagnetic", "kind_of_order_is_decided_in_this_method": false}, "notes_on_the_results": {"notes": ["The basins leave out 4% of the cell, where the density is under 0.001 electrons per bohr³.", "The remaining notes are on the crystal's structure and ground state.", "The crystal's relaxation began in space group P-31c with 18 atoms in the primitive cell, and didn't keep that symmetry.", "The magnetic order is undecided, since the lowest states are too close to rank with confidence.", "The gap depends on the order: in r²SCAN+U+rVV10 and on the same k-points, another state, with opposed spins and no net moment, has a gap that is 0.11 eV wider."]}, "run_times": {"this_property": ["Our DFT code, r²SCAN+U+rVV10 single point with Bader charges (18 atoms, 144 k-points, spin-polarised): 2.1 min on 16 vCPUs (Intel Xeon)."]}}